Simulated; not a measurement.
{"formula": "Cu2GeS3", "space_group": "Cc", "property": "the gap, split-off energies, and Rashba and valley splittings of an insulator", "method": {"name": "a study of the band edges with spin–orbit coupling, starting from the crystal as relaxed in r²SCAN", "program": "dft", "settings": {"functional": "r2SCAN"}, "run_in": "r²SCAN with spin–orbit coupling", "as_run": ["The DFT code calculated the crystal again in r²SCAN with spin–orbit coupling, self-consistently and with no atom moved."], "in_general": "The DFT code finds the band edges self-consistently with spin–orbit coupling, on the ground state's structure. A Rashba or other linear coefficient is half the slope at which the spins' branches part, from where time reversal joins them. In r²SCAN, split-off energies lie typically 5% under the measurements in Carrier and Wei (arXiv:cond-mat/0403409). One giant Rashba splitting matches Sakano's photoemission (arXiv:1205.3005). The gaps are too narrow. The DFT code gives the levels and spins. Our own scripts take their differences and slopes, and take the crystal field out of a split-off energy by Hopfield's model."}, "notes": ["The DFT code calculated the crystal again in r²SCAN with spin–orbit coupling, self-consistently and with no atom moved."], "structure": {"cell": {"a": 6.423, "b": 11.211, "c": 6.443, "beta": 109.05}, "sites": [["Cu", "4a", 0, 0.0848, 0], ["Cu", "4a", 0.0043, 0.2521, 0.4993], ["Ge", "4a", 0.02, 0.4126, 0.0186], ["S", "4a", 0.3796, 0.0824, 0.1328], ["S", "4a", 0.3807, 0.2471, 0.6259], ["S", "4a", 0.384, 0.4155, 0.1243]], "relaxed_in": "r²SCAN", "starting_structure": "a calculated one from the Materials Project"}, "values": {"band_gap_with_spin–orbit_coupling_in_r²SCAN_in_eV": 0.42, "split-off_energy_of_the_valence_edge_in_r²SCAN_in_eV": null, "spin_splitting_at_the_valence_edge_in_r²SCAN_in_meV": 5, "linear_coefficient_of_the_valence_edge's_spin_splitting_in_r²SCAN_in_eV_Å": 0.14, "share_of_Rashba's_pattern_in_the_valence_edge's_spins_in_r²SCAN_in_%": 92, "share_of_the_valence_edge's_spins_on_one_axis_in_r²SCAN_in_%": 52, "overall_share_of_the_valence_edge's_spins_on_one_axis_in_r²SCAN_in_%": 52, "split-off_energy_of_the_conduction_edge_in_r²SCAN_in_eV": null, "spin_splitting_at_the_conduction_edge_in_r²SCAN_in_meV": 0, "linear_coefficient_of_the_conduction_edge's_spin_splitting_in_r²SCAN_in_eV_Å": 0.11, "share_of_Rashba's_pattern_in_the_conduction_edge's_spins_in_r²SCAN_in_%": 29, "share_of_the_conduction_edge's_spins_on_one_axis_in_r²SCAN_in_%": 80, "overall_share_of_the_conduction_edge's_spins_on_one_axis_in_r²SCAN_in_%": 80, "valley_splitting_of_the_valence_edge_in_r²SCAN_in_meV": 0}, "notes_on_the_results": {"notes": ["Band gap with the coupling: 0.42 eV, indirect, from a point near k = (0.02, 0.02, 0) to Γ, against 0.43 eV without it. At the conduction edge's k-point the direct gap is only 1.5 meV wider. Here k is in the reciprocal axes of the conventional cell.", "Without the coupling, the valence edge at Γ has three levels within 115 meV. With it, the second pair of levels there lies 84 meV lower than the first, and the third 129 meV lower. The closest fit to one threefold level has a split-off energy of 49 meV. That doesn't count as a value, since unrelated levels can fit so small an energy by chance.", "Without the coupling, the conduction edge isn't a threefold level that lies clear of the other bands, so it gets no split-off energy.", "Spins at the valence edge: the band's two branches lie 4.8 meV apart. The edge lies 0.024 Å⁻¹ from Γ, where time reversal makes them meet, and 1.5 meV higher than the band there. Near Γ they part by 2αk, with a linear coefficient α of 0.14 eV Å roughly across [1 0 2] and next to nothing along it. The spins circle round the point at right angles to k, in Rashba's pattern. Their component along any one axis makes up at most 52% of their squared length, with each direction of k weighted by its splitting squared. By the same measure, Rashba's pattern makes up 92%.", "Spins at the conduction edge: the band's two branches lie within 1 meV of each other. Near Γ they part by 2αk, with a linear coefficient α of 0.11 eV Å along [0 1 0], 0.06 along [1 0 3], and next to nothing at right angles to both. The spins mix Rashba's pattern with Dresselhaus's. Their component along any one axis makes up at most 80% of their squared length, with each direction of k weighted by its splitting squared. By the same measure, Rashba's pattern makes up 29%."]}, "run_times": {"this_calculation": ["r²SCAN+SOC single point with band energies (12 atoms, 80 k-points, with a search for the band edges over many further k-points): 56 s on 16 vCPUs (Intel Xeon)."]}}